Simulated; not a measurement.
{"material": "amorphous SiO₂/largely crystalline HfO₂ with an oxide layer of 50% Li and 50% Sr", "family": "dipole layers between amorphous silica and largely crystalline hafnia", "design": {"dopant": "Sr", "codopant": "Li", "share": 50}, "added_cations_1e14_per_cm2": {"Li": 3.63, "Sr": 3.63}, "method": "Learned potentials made this structure. NEP89 quenched the two films, and PET-MAD relaxed them, and then, with every mass set to 25 u, melted the middle of the stack at 5000 K, held it at 3200 K for 4.5 ps, cooled it to 1400 K in 9 ps and then to 100 K, and relaxed it. r²SCAN at 500 eV (PAW, Γ point, dipole correction) then relaxed it for up to 12 steps, towards 0.12 eV/Å. Atoms tagged 0 stayed where the potentials put them, and those tagged 2 moved as one body. The undoped stacks' and crystalline oxides' values were calculated beforehand in the DFT code, with the same PAW files. A threshold shift is the vacuum step of a blank, which is the same stack with a layer of HfO₂, less this stack's.", "check_against_measurements": "This method missed its check: for six elements, differences between mean shifts were 0.32 V off, where 0.25 was allowed and predicting no change gives 0.44. That supports a large change's direction, and not its size. The other quantities are unchecked. No measured shift was compared for Li. Measured with Sr alone, in other stacks: the most negative of five caps of unknown dose (Kirsch et al., Applied Physics Letters, 2008), whose shifts were 0.25 to 0.6 V in size (Sivasubramani et al., VLSI Symposium 2007).", "limits": "There is no silicon channel, gate metal or fixed charge, and the layer was put at the interface by hand. The potentials have no explicit long-range electrostatics. PET-MAD's energies favour large dipoles more than r²SCAN's do, so it probably exaggerates differences between layers. The slab's free faces can set its gap. The melt's height is fixed by an assumed volume for each oxide, which the added thickness mostly repeats.", "note": "This is one small glass. Its step scatters from glass to glass by 0.6 to 1.2 V, depending on the layer, so only the mean of many is a prediction. A state's shares are as the DFT code divides it among the atoms, and another division would give other shares.", "zero_of_the_shifts": "The blank only adds HfO₂ to HfO₂, which should shift nothing, yet its vacuum step lies 0.26 ± 0.05 V from that of the stack with no layer, for an unknown cause. So the zero of these shifts is unsure by about that much, and those from the blank were mostly more negative than the measured ones.", "threshold_shift_of_all_cells_V": {"mean": -0.884, "standard_error": 0.082, "cells": 128, "mean_from_the_stack_with_no_layer": -0.619}, "r2SCAN": {"vacuum_step_hafnia_less_silica_eV": -0.807, "slab_gap_eV": 4.053, "highest_filled_state_shares": {"O": 0.93, "Si": 0.0, "Hf": 0.05, "Li": 0.01, "Sr": 0.01}, "lowest_empty_state_shares": {"O": 0.39, "Si": 0.0, "Hf": 0.61, "Li": 0.0, "Sr": 0.0}, "threshold_shift_V": -0.576, "largest_force_left_eV_per_angstrom": 0.118, "dopants": {"Li": {"effective_coordination_number": 3.15, "oxygen_bond_angstrom": 1.915, "share_of_its_oxygens_on_Si": 0.73, "share_of_its_oxygens_on_Hf": 0.27}, "Sr": {"effective_coordination_number": 4.96, "oxygen_bond_angstrom": 2.538, "share_of_its_oxygens_on_Si": 0.65, "share_of_its_oxygens_on_Hf": 0.55}}, "Si_O_Si_bridges": 42, "oxygens_on_one_Si": 12, "O_O_bonds": 0}, "structure_from_the_learned_potentials": {"cell_angstrom": [10.5, 10.5, 28.0], "elements": "O O O O O O O O Si O Si O O O Si O Si O O Si O Si O O Si Si Si O O O Si O O O Si O Si O O O Si O O O O O O O O Si Si Si Si O Si O O O O Si O O Si O Si O Si O O O Si Si Hf O O Hf Hf O O O O Hf O O O O O Hf O Hf O O O O Hf O O Hf O Hf O Hf O O O O O O Hf O O O O Hf Hf Hf O Hf O O Hf O O O Hf O Hf O O O Hf Hf O O Hf O Hf O O O Hf O Hf O O Li O Sr O Sr Li O O O Sr Li Li Sr", "tags": "00101010110110110010100000011110010101010110100010100010111100111010101121212222121221211112112121121212221122221211212211212212212211211112121111111111111111", "positions_angstrom": [[5.346, 7.885, 5.351], [6.791, 5.822, 5.752], [7.932, 10.005, 10.338], [0.037, 2.566, 6.567], [4.648, 6.325, 11.79], [3.437, 4.273, 7.986], [8.206, 3.303, 11.579], [1.665, 0.792, 5.599], [2.541, 8.37, 10.356], [6.717, 1.753, 9.856], [1.586, 2.216, 6.361], [7.203, 4.908, 9.719], [2.579, 10.011, 10.612], [2.336, 8.826, 7.098], [7.925, 0.808, 9.377], [2.005, 3.425, 10.026], [7.77, 0.373, 6.2], [4.191, 5.452, 5.728], [5.586, 3.503, 11.334], [1.474, 7.513, 7.574], [4.869, 0.846, 11.527], [8.383, 5.905, 6.021], [7.542, 0.557, 7.795], [5.347, 9.317, 7.548], [9.937, 8.491, 5.811], [5.214, 8.133, 8.662], [2.143, 9.734, 5.736], [0.204, 2.924, 11.76], [1.912, 7.708, 11.654], [4.027, 8.176, 9.721], [3.296, 0.328, 11.841], [5.153, 6.782, 7.747], [8.458, 3.424, 7.887], [2.481, 4.296, 12.474], [2.932, 2.97, 8.801], [3.475, 9.987, 13.174], [5.375, 6.476, 6.15], [3.108, 6.742, 14.377], [8.534, 5.994, 7.646], [7.101, 5.517, 12.334], [9.028, 3.075, 6.389], [0.546, 0.672, 15.358], [9.751, 4.411, 9.773], [8.937, 9.77, 5.901], [8.97, 7.544, 10.716], [9.098, 7.178, 5.275], [3.725, 9.862, 5.295], [1.899, 6.135, 6.794], [9.281, 1.675, 9.775], [8.52, 4.809, 8.757], [4.483, 6.948, 15.137], [2.922, 4.879, 6.555], [5.168, 9.394, 5.919], [10.449, 7.977, 7.266], [7.669, 8.392, 10.6], [0.84, 8.941, 5.032], [6.615, 8.017, 9.43], [2.465, 1.701, 12.043], [6.715, 8.173, 12.022], [1.809, 3.121, 11.635], [6.382, 10.398, 5.486], [2.355, 1.893, 7.748], [5.989, 6.736, 12.484], [4.219, 2.269, 9.45], [6.848, 2.587, 15.503], [8.192, 1.866, 5.692], [5.34, 2.054, 10.555], [2.261, 3.598, 5.763], [1.594, 7.587, 9.195], [8.988, 4.465, 5.537], [9.527, 3.026, 10.671], [7.021, 4.332, 11.231], [3.961, 2.436, 22.543], [9.318, 7.611, 18.908], [2.672, 4.189, 22.913], [5.615, 7.805, 17.643], [1.295, 4.188, 21.443], [0.173, 9.438, 21.146], [7.953, 5.931, 20.952], [7.947, 9.433, 20.952], [6.861, 0.755, 19.235], [3.957, 9.436, 22.543], [4.013, 4.47, 18.7], [5.426, 5.937, 21.145], [5.112, 7.686, 22.964], [6.233, 1.052, 15.439], [2.699, 9.436, 20.96], [5.617, 4.286, 17.516], [4.523, 5.966, 16.459], [0.253, 4.157, 17.361], [4.495, 9.872, 18.064], [7.917, 7.685, 22.904], [6.959, 9.364, 17.298], [4.617, 2.206, 17.865], [1.294, 7.689, 21.444], [9.42, 5.797, 17.128], [2.666, 0.686, 22.914], [2.752, 9.267, 18.796], [1.496, 7.675, 19.333], [3.963, 5.936, 22.541], [9.429, 0.635, 19.119], [6.546, 4.188, 21.438], [6.791, 7.746, 19.344], [10.358, 7.689, 22.968], [5.113, 4.187, 22.965], [2.669, 7.689, 22.916], [9.792, 2.317, 17.286], [1.534, 4.191, 19.319], [9.206, 9.436, 22.535], [2.703, 5.94, 20.959], [0.175, 2.439, 21.147], [5.422, 9.438, 21.148], [1.923, 2.843, 17.114], [9.208, 2.437, 22.536], [5.86, 0.663, 17.49], [0.386, 0.54, 17.237], [5.109, 0.688, 22.967], [2.888, 2.618, 18.779], [7.916, 0.689, 22.9], [10.356, 0.687, 22.964], [0.118, 7.577, 17.151], [9.649, 9.457, 17.233], [7.919, 4.19, 22.913], [6.769, 6.04, 17.406], [6.539, 0.688, 21.435], [7.95, 2.445, 20.952], [8.344, 9.399, 18.832], [0.178, 5.939, 21.152], [10.36, 4.186, 22.966], [1.901, 0.704, 19.023], [1.292, 0.688, 21.442], [9.207, 5.935, 22.538], [10.386, 7.504, 15.256], [6.78, 4.17, 19.261], [6.542, 7.688, 21.434], [3.998, 7.51, 18.781], [2.673, 5.97, 18.86], [7.125, 2.582, 17.207], [4.796, 8.414, 15.789], [2.701, 2.434, 20.961], [8.22, 5.89, 18.835], [5.423, 2.438, 21.147], [8.412, 2.382, 18.866], [9.356, 4.164, 19.03], [8.123, 2.998, 14.694], [4.056, 4.686, 11.441], [0.254, 4.134, 15.37], [8.95, 5.496, 14.675], [1.695, 9.164, 17.111], [2.605, 4.327, 15.012], [2.89, 6.445, 12.555], [5.622, 3.671, 15.544], [5.824, 6.898, 14.114], [1.546, 5.919, 17.234], [1.549, 9.05, 14.386], [9.936, 2.35, 15.077], [0.208, 7.196, 10.752], [5.74, 9.76, 13.866]]}, "structure_after_r2SCAN": {"cell_angstrom": [10.5, 10.5, 28.0], "elements": "O O O O O O O O Si O Si O O O Si O Si O O Si O Si O O Si Si Si O O O Si O O O Si O Si O O O Si O O O O O O O O Si Si Si Si O Si O O O O Si O O Si O Si O Si O O O Si Si Hf O O Hf Hf O O O O Hf O O O O O Hf O Hf O O O O Hf O O Hf O Hf O Hf O O O O O O Hf O O O O Hf Hf Hf O Hf O O Hf O O O Hf O Hf O O O Hf Hf O O Hf O Hf O O O Hf O Hf O O Li O Sr O Sr Li O O O Sr Li Li Sr", "tags": "00101010110110110010100000011110010101010110100010100010111100111010101121212222121221211112112121121212221122221211212211212212212211211112121111111111111111", "positions_angstrom": [[5.346, 7.885, 5.351], [6.791, 5.822, 5.752], [7.98, 9.965, 10.314], [0.037, 2.566, 6.567], [4.601, 6.334, 11.66], [3.437, 4.273, 7.986], [8.203, 3.32, 11.558], [1.665, 0.792, 5.599], [2.522, 8.427, 10.323], [6.716, 1.702, 9.864], [1.586, 2.216, 6.361], [7.193, 4.899, 9.706], [2.545, 10.072, 10.544], [2.336, 8.826, 7.098], [7.935, 0.78, 9.375], [1.97, 3.408, 9.995], [7.77, 0.373, 6.2], [4.191, 5.452, 5.728], [5.586, 3.478, 11.328], [1.474, 7.513, 7.574], [4.855, 0.824, 11.498], [8.383, 5.905, 6.021], [7.542, 0.557, 7.795], [5.347, 9.317, 7.548], [9.937, 8.491, 5.811], [5.214, 8.133, 8.662], [2.143, 9.734, 5.736], [0.188, 2.887, 11.735], [1.861, 7.791, 11.617], [4.01, 8.234, 9.694], [3.271, 0.344, 11.798], [5.153, 6.782, 7.747], [8.458, 3.424, 7.887], [2.42, 4.341, 12.414], [2.932, 2.97, 8.801], [3.43, 9.974, 13.108], [5.375, 6.476, 6.15], [2.936, 6.837, 14.219], [8.534, 5.994, 7.646], [7.03, 5.53, 12.312], [9.028, 3.075, 6.389], [0.38, 0.798, 15.196], [9.755, 4.411, 9.762], [8.937, 9.77, 5.901], [8.948, 7.481, 10.703], [9.098, 7.178, 5.275], [3.725, 9.862, 5.295], [1.899, 6.135, 6.794], [9.275, 1.665, 9.764], [8.52, 4.809, 8.757], [4.294, 7.044, 14.999], [2.922, 4.879, 6.555], [5.168, 9.394, 5.919], [10.449, 7.977, 7.266], [7.669, 8.363, 10.585], [0.84, 8.941, 5.032], [6.615, 8.01, 9.413], [2.483, 1.736, 12.028], [6.691, 8.167, 11.979], [1.784, 3.127, 11.606], [6.382, 10.398, 5.486], [2.355, 1.893, 7.748], [5.91, 6.753, 12.412], [4.222, 2.273, 9.442], [6.635, 2.744, 15.339], [8.192, 1.866, 5.692], [5.341, 2.037, 10.544], [2.261, 3.598, 5.763], [1.591, 7.592, 9.184], [8.988, 4.465, 5.537], [9.514, 3.021, 10.651], [7.004, 4.331, 11.22], [3.769, 2.594, 22.365], [9.1, 7.753, 18.718], [2.48, 4.347, 22.735], [5.409, 7.957, 17.49], [1.104, 4.346, 21.265], [-0.018, 9.596, 20.968], [7.761, 6.089, 20.774], [7.756, 9.591, 20.774], [6.661, 0.908, 19.048], [3.766, 9.594, 22.365], [3.803, 4.615, 18.541], [5.235, 6.095, 20.967], [4.92, 7.844, 22.786], [6.017, 1.21, 15.271], [2.508, 9.594, 20.782], [5.401, 4.424, 17.36], [4.29, 6.081, 16.328], [0.044, 4.294, 17.197], [4.284, 10.015, 17.874], [7.726, 7.843, 22.726], [6.749, 9.518, 17.103], [4.413, 2.354, 17.714], [1.103, 7.847, 21.267], [9.204, 5.926, 16.947], [2.475, 0.844, 22.736], [2.546, 9.416, 18.622], [1.288, 7.823, 19.154], [3.772, 6.094, 22.363], [9.232, 0.776, 18.949], [6.355, 4.346, 21.26], [6.586, 7.92, 19.168], [10.166, 7.847, 22.79], [4.922, 4.345, 22.787], [2.478, 7.847, 22.738], [9.588, 2.452, 17.107], [1.323, 4.349, 19.139], [9.014, 9.594, 22.358], [2.512, 6.098, 20.781], [-0.016, 2.597, 20.969], [5.23, 9.596, 20.97], [1.733, 2.992, 16.95], [9.016, 2.595, 22.358], [5.645, 0.811, 17.316], [0.191, 0.676, 17.065], [4.918, 0.846, 22.789], [2.686, 2.776, 18.613], [7.724, 0.847, 22.722], [10.165, 0.845, 22.786], [-0.099, 7.717, 16.978], [9.438, 9.604, 17.051], [7.727, 4.348, 22.735], [6.553, 6.191, 17.244], [6.348, 0.846, 21.257], [7.758, 2.603, 20.774], [8.135, 9.551, 18.646], [-0.013, 6.097, 20.974], [10.169, 4.344, 22.788], [1.693, 0.853, 18.84], [1.101, 0.846, 21.265], [9.016, 6.093, 22.36], [10.177, 7.656, 15.081], [6.581, 4.323, 19.083], [6.35, 7.846, 21.256], [3.782, 7.666, 18.605], [2.465, 6.124, 18.683], [6.919, 2.742, 17.031], [4.606, 8.522, 15.617], [2.51, 2.592, 20.783], [8.012, 6.023, 18.654], [5.232, 2.596, 20.969], [8.214, 2.519, 18.69], [9.154, 4.303, 18.861], [7.91, 3.146, 14.522], [4.055, 4.645, 11.496], [0.069, 4.267, 15.207], [8.785, 5.63, 14.508], [1.493, 9.286, 16.94], [2.438, 4.447, 14.925], [2.825, 6.473, 12.424], [5.402, 3.819, 15.378], [5.667, 6.942, 14.022], [1.336, 6.069, 17.058], [1.432, 9.135, 14.263], [9.749, 2.492, 14.907], [0.21, 7.224, 10.693], [5.714, 9.812, 13.796]]}, "run_times": ["melt and quench of 2 cells with the learned potential PET-MAD, 64 runs (158 atoms): 2,682 to 5,552 s each on 4 vCPUs (AMD EPYC, Intel Xeon).", "r²SCAN relaxation, 128 runs (158 atoms): 75 to 1,528 s each on 16 vCPUs (AMD EPYC, Intel Xeon).", "HSE06 single point, 4 runs (158 atoms): 374 to 922 s each on 16 vCPUs (AMD EPYC, Intel Xeon)."]}